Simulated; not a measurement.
{"formula": "C11H21NO7", "space_group": "P2_1", "property": "band gap", "method": {"name": "HSE06, without phonons or spin–orbit coupling, but for the values that name the coupling", "program": "dft", "known_error": "In our tests on crystals of molecules or rare-gas atoms, HSE06's gap was 2 to 4.6 eV narrower than our G₀W₀'s and 3.8 narrower than one measured band gap, though 0.3 above one edge of absorption."}, "notes": ["HSE06's band edges were sought on its k-mesh, at points where the ground state's bands lie at or near their edges, and where its own levels pointed to a narrower gap. So a place that symmetry doesn't fix is usually taken from those bands, and is only rough.", "Coordinates of k are in the reciprocal axes of the conventional cell."], "values": {"band_gap_eV": 5.42, "gap_type": "indirect, but nearly direct", "valence_top_at": "zone-boundary point k = (0, 0.5, 0.5)", "conduction_bottom_at": "near k = (0.36, 0, 0)", "least_direct_gap_eV": 5.45, "least_direct_gap_at": "zone-boundary point k = (0.5, 0, −0.5)", "band_gap_with_spin_orbit_eV": 5.42}, "structure": {"cell": {"a": 4.951, "b": 7.866, "c": 16.761, "beta": 95.74}, "sites": [["C", "2a", 0.0224, 0, 0.1908], ["C", "2a", 0.0199, 0.1829, 0.1619], ["C", "2a", 0.0638, 0.4549, 0.557], ["C", "2a", 0.0884, 0.3352, 0.6985], ["C", "2a", 0.1074, 0.1972, 0.8349], ["C", "2a", 0.1202, 0.3754, 0.87], ["C", "2a", 0.2003, 0.4809, 0.4822], ["C", "2a", 0.2245, 0.3544, 0.6222], ["C", "2a", 0.2279, 0.1996, 0.7542], ["C", "2a", 0.3577, 0.7916, 0.6453], ["C", "2a", 0.4206, 0.9522, 0.6915], ["H", "2a", 0.1065, 0.6572, 0.1751], ["H", "2a", 0.0154, 0.9867, 0.704], ["H", "2a", 0.0923, 0.4627, 0.9777], ["H", "2a", 0.1261, 0.7996, 0.3157], ["H", "2a", 0.0873, 0.5691, 0.4415], ["H", "2a", 0.1216, 0.262, 0.2094], ["H", "2a", 0.1363, 0.1914, 0.1097], ["H", "2a", 0.2375, 0.9617, 0.2027], ["H", "2a", 0.1941, 0.7177, 0.0291], ["H", "2a", 0.2116, 0.3579, 0.452], ["H", "2a", 0.1757, 0.7295, 0.6623], ["H", "2a", 0.2406, 0.9663, 0.8694], ["H", "2a", 0.2677, 0.23, 0.5968], ["H", "2a", 0.3109, 0.707, 0.9105], ["H", "2a", 0.3345, 0.4126, 0.882], ["H", "2a", 0.3289, 0.8235, 0.5815], ["H", "2a", 0.4093, 0.5238, 0.4965], ["H", "2a", 0.424, 0.4145, 0.6349], ["H", "2a", 0.4708, 0.6169, 0.0443], ["H", "2a", 0.4442, 0.2296, 0.7651], ["H", "2a", 0.4702, 0.2051, 0.3453], ["O", "2a", -0.0055, 0.3781, 0.9423], ["O", "2a", 0.1053, 0.4959, 0.7372], ["O", "2a", 0.1641, 0.008, 0.4361], ["O", "2a", 0.2477, 0.7485, 0.8563], ["O", "2a", 0.2515, 0.0845, 0.8896], ["O", "2a", 0.3055, 0.6289, 0.0068], ["O", "2a", 0.3453, 0.5087, 0.2965], ["N", "2a", 0.2067, 0.0343, 0.7165]], "relaxed_in": "r²SCAN+rVV10", "starting_structure": "a measured one from the Crystallography Open Database"}, "ground_state": {"method": "r²SCAN+rVV10", "program": "dft", "energy_above_hull_meV_per_atom": 152, "band_gap_eV": 4.11, "magnetic_order": "none"}, "notes_on_the_results": {"notes": ["Spin–orbit coupling doesn't change the gap in r²SCAN on this structure, and so is taken not to change HSE06's.", "The remaining notes are on the crystal's structure and ground state.", "Its volume ends 6% smaller than in the measured structure from which it began. The calculation leaves out thermal and zero-point expansion."]}, "run_times": {"this_property": ["HSE06 single point with band energies (80 atoms, 8 k-points, bands at 7 k-points): 52 s on 16 vCPUs (AMD EPYC).", "r²SCAN single point, 2 runs (80 atoms): 11 s (16 k-points) and 42 s (64 k-points) on 16 vCPUs.", "r²SCAN single point with band energies, 3 runs (80 atoms, 16 k-points): from 19 s (bands at 23 k-points) to 25 s (bands at 45 k-points) on 16 vCPUs (AMD EPYC), summing to 66 s.", "r²SCAN+SOC single point with band energies (80 atoms, 16 k-points, with a search for the band edges over many further k-points): 2.1 min on 16 vCPUs (AMD EPYC).", "Together these used 79 vCPU-minutes.", "Of these, the runs added for a study of the band edges with spin–orbit coupling (methods run: r²SCAN, r²SCAN+SOC) used 65 vCPU-minutes.", "A calculation may also rest on runs that weren't added for it."]}}